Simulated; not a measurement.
{"formula": "TlHPO3", "space_group": "P2_1/c", "property": "large polarons", "method": {"name": "r²SCAN, by Fröhlich's model and Feynman's solution of it, from the band masses, the Born charges and the vibrations at Γ", "program": "dft", "known_error": "In our tests on six simple semiconductors and halides, the electrons' coupling lay within 20% of the value that follows from measurements in five (listed by Devreese, arXiv:cond-mat/0004497) and was half of it in CuCl (whose measured phonon we took from memory), and holes, edges of d or f bands and compounds of Pb, Bi or Po weren't tested."}, "notes": ["Spin–orbit coupling is left out. Where an edge is made of the levels of Tl, other than s levels, it can change that carrier's mass severalfold, and the other values change with the mass.", "Masses are in electron masses, at the polar phonons' energy from each band edge, and α is the Fröhlich coupling. The model leaves out short-range forces, which can trap a carrier whatever its α.", "Here k is in the reciprocal vectors of the cell that is given.", "The remaining notes are on the crystal's structure and ground state.", "The gap in r²SCAN is typically 20 to 30% too narrow, by our tests.", "With spin–orbit coupling a gap in r²SCAN is usually too narrow, so it needn't be nearer the real one than the gap without."], "caution": "Some of these results are doubtful; see the notes after them.", "values": {"electron_frohlich_coupling": null, "electron_polaron_binding_meV": null, "electron_polaron_mass_m_e": null, "hole_frohlich_coupling": 7.98, "hole_polaron_binding_meV": null, "hole_polaron_mass_m_e": null, "mean_longitudinal_polar_phonon_meV": 30}, "structure": {"cell": {"a": 5.602, "b": 8.443, "c": 7.788, "beta": 95.3}, "sites": [["Tl", "4e", 0.0299, 0.2428, 0.0932], ["H", "4e", 0.4506, 0.6466, 0.693], ["P", "4e", 0.4789, 0.5508, 0.127], ["O", "4e", 0.2184, 0.5407, 0.1604], ["O", "4e", 0.3578, 0.5553, 0.741], ["O", "4e", 0.4075, 0.2146, 0.3706]], "relaxed_in": "r²SCAN", "starting_structure": "a calculated one from the Materials Project"}, "ground_state": {"method": "r²SCAN", "program": "dft", "energy_above_hull_meV_per_atom": 39, "magnetic_order": "none"}, "notes_on_the_results": {"notes": ["ε∞ is 3.19 and ε₀ is 14.3, and 1/ε∞ − 1/ε₀, as a mean over directions, is 0.241. The longitudinal polar modes that screen most lie between 10 and 143 meV. One mean stands for them only roughly.", "Electrons, at Γ: the conductivity mass is 0.64, and α uses ⟨√m⟩² = 0.85. Summed over the polar modes, α is 5.34, and with a mean phonon of 31 meV the length √(ħ/2mω) is 12.0 Å. The polaron is bound by 179 meV, and its mass is 15. With the band's anisotropy, the coupling is taken to add to the polaron's mass as α = 7.64 would in a round band. By direction and band, the masses run from about 0.28 to 4.5 or more, so one mass stands for them only roughly. The polaron's mass is unsure, since at so strong a coupling it rises steeply with any error in α, and the carrier may trap itself. None of these numbers for the electrons counts as a value, since in r²SCAN another valley at the zone-boundary point k = (0.5, 0, 0), or a flat stretch of the band, lies within 0.05 eV of their edge, and the model leaves that out.", "Holes, at a point near k = (0, 0.25, 0): the conductivity mass is 1.8, and α uses ⟨√m⟩² = 1.8. Summed over the polar modes, α is 7.98, and with a mean phonon of 30 meV the length √(ħ/2mω) is 8.3 Å. The polaron is bound by 292 meV, and its mass is 75. The polaron's binding and mass count as no value, since so strongly coupled a carrier may well trap itself and hop, which a large polaron's model doesn't describe."]}, "run_times": {"this_property": ["r²SCAN DFPT Γ-point phonons, permittivity and Born charges with their ground state (24 atoms, 24 k-points, further k-points of its own for the field's response): 57 s on 16 vCPUs (AMD EPYC).", "r²SCAN single point with band energies, 2 runs (24 atoms, 24 k-points): 19 s (bands at 105 k-points) and 26 s (bands at 196 k-points) on 16 vCPUs (AMD EPYC).", "r²SCAN single point with band energies, 2 runs (24 atoms, 24 k-points, bands at 5 k-points): 10 to 13 s each on 4 vCPUs (AMD EPYC).", "Together these used 29 vCPU-minutes."]}}